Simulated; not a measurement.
{"material": "NiSb₂ on β-Ga₂O₃(001)", "family": "contacts to zinc oxide and gallium oxide", "design": {"semiconductor": "beta-Ga2O3", "face": "(001)", "contact": "NiSb2"}, "name": "NiSb₂ on β-Ga₂O₃(001)", "semiconductor": "beta-Ga2O3", "semiconductor_face": "(001)", "contact": "NiSb2", "contact_structure": "relaxed from COD 9012553", "contact_space_group": "Pnnm", "spin": "none, so any magnetic order is left out", "terminating_element": null, "segregated_element": null, "method": "Periodic cells of alternating semiconductor and contact, each with two interfaces and its own orientation of the contact, which takes the strain. The learned potential PET-MAD chose each cell's endings and arrangement. The DFT code then relaxed all but the semiconductor's middle in r²SCAN (PAW, 480 eV). A barrier joins r²SCAN's Fermi level to the bulk's HSE06 band edges through the electrostatic potential in that middle. It and the interface energy are means of the cell's two interfaces. The interface energy is against the bulk semiconductor and the strained contact, whose strain energy is the learned potential's, at the chemical potentials given, which are in the middle of any range that is left free, and against the pure element for any added atoms. That with no reservoir has each cell at the potentials that favour it least, of those that the two crystals allow. A relaxation has settled once its forces are under 0.12 eV/Å and the next step promises under 0.03 eV, or once they are under 0.35 eV/Å and two steps have gained under 0.03 eV.", "check_against_measurements": {"summary": "This method failed its comparison with measurements on such contacts. Against published electron barriers of 28 contacts on ZnO and β-Ga₂O₃, it was 0.57 eV off (root mean square), and 0.28 eV too low on average. The difference between two contacts was 0.75 eV off, which is worse than the 0.25 eV of predicting none, as it makes barriers vary with the metal far more than measured ones do. Compounds and interface energies are unchecked. That comparison came before the search was made to favour stoichiometric faces, and a rerun of most of its cases was still worse than predicting none. The calculated gaps of ZnO and β-Ga₂O₃ are only 2.50 and 4.19 eV, against a measured 3.35 (as quoted in Allen's thesis, University of Canterbury, 2008) and 4.88 (as quoted by Mock et al., Physical Review B 96, 245205, 2017), so hole barriers are probably too low. So these values are this method's, and aren't known to be a real contact's.", "properties": {}}, "notes": ["with one cell, the barrier is that of the arrangement found, and another search could give a different one", "every interface is clean and at 0 K; the search lets the outer 3 to 4 Å of each crystal mix, which for a reactive metal can take up most or all of the contact, as that may be only 11 Å thick", "the search is short and can miss the lowest arrangement, and the barriers have no image lowering or band bending", "the k-mesh is shifted to leave out the zone's centre, so states at a band's very edge aren't sampled; a negative barrier means that the Fermi level lies in the band, and its size is rough", "in choosing the cells, any more or less O than a stoichiometric face has was priced at whichever end of the semiconductor's range of chemical potentials favours it least"], "caution": "Some of these results are doubtful; see the notes after them.", "electron_barrier_eV": 0.86, "hole_barrier_eV": 3.33, "hse06_band_gap_eV": 4.19, "interface_energy_J_per_m2": 1.74, "interface_energy_with_no_reservoir_J_per_m2": 1.77, "values_are": "means over the cells", "cells_without_a_result": 0, "barrier_standard_error_eV": 0.27, "barrier_standard_error_is": "from the 0.27 eV by which such a contact's cells usually scatter", "chemical_potentials_against_the_elements_eV": {"Ga": -2.61, "O": -1.74, "Ni": -0.29, "Sb": -0.15}, "cells": [{"contact_face": "(010)", "contact_strains_percent": [-0.7, -6.7], "area_angstrom2": 37.2, "formula": "Ga32Ni9O48Sb17", "electron_barrier_eV": 0.86, "hole_barrier_eV": 3.33, "interface_energy_J_per_m2": 1.74, "rough_electron_barriers_at_the_semiconductors_upper_and_lower_faces_from_the_field_in_its_middle_eV": [0.95, 0.77], "k_mesh": [4, 4, 1], "largest_force_eV_per_angstrom": 0.076, "relaxation_settled": true, "thickest_mixed_layer_angstrom": 0.0, "contact_atoms": 26, "contact_atoms_over_3.6_angstrom_from_the_semiconductors": 18, "structure_from_the_learned_potential": {"lattice_angstrom": [[-6.077, 0.0, 0.0], [1.519, -6.128, 0.0], [0.754, 0.314, 37.193]], "species": ["Sb", "Sb", "Sb", "Sb", "Ni", "Ni", "Sb", "Sb", "O", "O", "Ga", "Ga", "O", "O", "Ga", "Ga", "O", "O", "O", "O", "Ga", "Ga", "O", "O", "Ga", "Ga", "O", "O", "O", "O", "Ga", "Ga", "O", "O", "Ga", "Ga", "O", "O", "O", "O", "Ga", "Ga", "O", "O", "Ga", "Ga", "O", "O", "O", "O", "Ga", "Ga", "O", "O", "Ga", "Ga", "O", "O", "O", "O", "Ga", "Ga", "O", "O", "Ga", "Ga", "O", "O", "O", "O", "Ga", "Ga", "O", "O", "Ga", "Ga", "O", "O", "O", "O", "Ga", "Ga", "O", "O", "Ga", "Ga", "O", "O", "Sb", "Sb", "Ni", "Sb", "Ni", "Ni", "Sb", "Sb", "Sb", "Sb", "Ni", "Ni", "Sb", "Sb", "Sb", "Sb", "Ni", "Ni"], "cartesian_positions_angstrom": [[-6.03, -0.173, -15.645], [-2.242, -3.266, -15.426], [-2.998, -0.26, -14.171], [0.715, -3.135, -14.04], [0.738, -5.558, -13.481], [-3.007, -2.533, -12.98], [-3.219, -4.974, -12.471], [-0.942, -1.441, -12.079], [-3.061, -5.95, -10.707], [0.035, -6.02, -10.672], [-3.042, -2.715, -10.374], [-0.042, -2.791, -10.028], [-4.567, -3.738, -9.967], [-1.568, -3.799, -9.86], [-1.508, -5.7, -9.524], [-4.574, -5.64, -9.459], [-3.057, -1.454, -8.924], [0.003, -1.428, -8.772], [-3.05, -5.515, -8.121], [-0.005, -5.498, -8.103], [-4.558, -1.286, -7.421], [-1.518, -1.279, -7.408], [-4.562, -3.201, -7.145], [-1.517, -3.186, -7.114], [-3.037, -4.176, -6.809], [-0.003, -4.174, -6.776], [0.002, -0.911, -6.258], [-3.041, -0.928, -6.284], [-3.038, -4.64, -5.04], [-0.001, -4.655, -5.024], [0.0, -1.377, -4.484], [-3.038, -1.377, -4.484], [-4.557, -2.371, -4.196], [-1.519, -2.371, -4.196], [-4.557, -4.28, -3.866], [-1.519, -4.28, -3.866], [0.0, -0.043, -3.178], [-3.038, -0.043, -3.178], [-3.038, -4.115, -2.462], [0.0, -4.115, -2.462], [-3.038, -6.005, -1.775], [0.0, -6.005, -1.775], [-4.557, -1.787, -1.445], [-1.519, -1.787, -1.445], [-3.038, -2.78, -1.156], [0.0, -2.78, -1.156], [-4.557, -5.652, -0.616], [-1.519, -5.652, -0.616], [-3.038, -3.248, 0.616], [0.0, -3.248, 0.616], [-4.557, -6.119, 1.156], [-1.519, -6.119, 1.156], [-4.557, -0.985, 1.445], [-1.519, -0.985, 1.445], [-4.557, -2.894, 1.775], [-1.519, -2.894, 1.775], [-4.557, -4.785, 2.462], [-1.519, -4.785, 2.462], [-3.038, -2.729, 3.178], [0.0, -2.729, 3.178], [-3.038, -4.619, 3.866], [0.0, -4.619, 3.866], [-4.557, -0.401, 4.196], [-1.519, -0.401, 4.196], [-3.038, -1.394, 4.484], [0.0, -1.394, 4.484], [-4.557, -4.25, 5.039], [-1.519, -4.251, 5.032], [-3.041, -1.859, 6.269], [0.001, -1.868, 6.265], [-1.517, -4.728, 6.792], [-4.554, -4.714, 6.806], [0.005, -5.719, 7.112], [-3.038, -5.72, 7.112], [-1.518, -1.506, 7.396], [-4.559, -1.505, 7.404], [-1.529, -3.388, 8.105], [-4.554, -3.38, 8.133], [0.001, -1.364, 8.833], [-3.04, -1.321, 8.854], [-3.014, -3.207, 9.511], [-0.01, -3.224, 9.545], [0.008, -5.127, 9.818], [-3.1, -5.131, 9.821], [-0.026, -0.028, 10.105], [-1.545, -6.085, 10.116], [-4.531, -2.896, 10.743], [-1.513, -2.973, 10.711], [-0.607, -0.882, 12.572], [-4.095, -3.345, 12.682], [-1.609, -3.262, 12.635], [-1.744, -5.856, 12.733], [0.344, -4.88, 13.868], [0.523, -2.271, 14.332], [-3.76, -5.988, 15.162], [-1.548, -3.345, 15.14], [-4.56, -2.932, 16.53], [-0.626, -6.014, 16.341], [-4.575, -5.284, 17.531], [-2.289, -2.273, 17.425], [-0.088, -1.512, 18.412], [-2.29, -4.652, 18.37], [0.681, -4.54, 19.767], [-3.067, -1.577, 19.782], [-5.33, -2.222, 20.731], [-1.522, -5.308, 20.704]]}, "structure_relaxed_in_r2scan": {"lattice_angstrom": [[-6.077, 0.0, 0.0], [1.519, -6.128, 0.0], [0.669, 0.349, 37.25]], "species": ["Sb", "Sb", "Sb", "Sb", "Ni", "Ni", "Sb", "Sb", "O", "O", "Ga", "Ga", "O", "O", "Ga", "Ga", "O", "O", "O", "O", "Ga", "Ga", "O", "O", "Ga", "Ga", "O", "O", "O", "O", "Ga", "Ga", "O", "O", "Ga", "Ga", "O", "O", "O", "O", "Ga", "Ga", "O", "O", "Ga", "Ga", "O", "O", "O", "O", "Ga", "Ga", "O", "O", "Ga", "Ga", "O", "O", "O", "O", "Ga", "Ga", "O", "O", "Ga", "Ga", "O", "O", "O", "O", "Ga", "Ga", "O", "O", "Ga", "Ga", "O", "O", "O", "O", "Ga", "Ga", "O", "O", "Ga", "Ga", "O", "O", "Sb", "Sb", "Ni", "Sb", "Ni", "Ni", "Sb", "Sb", "Sb", "Sb", "Ni", "Ni", "Sb", "Sb", "Sb", "Sb", "Ni", "Ni"], "cartesian_positions_angstrom": [[-6.01, -0.144, -15.678], [-2.182, -3.268, -15.441], [-2.961, -0.278, -14.231], [0.691, -3.153, -14.057], [0.766, -5.571, -13.522], [-2.98, -2.568, -13.018], [-3.207, -5.007, -12.497], [-0.961, -1.397, -12.068], [-3.053, -5.927, -10.701], [0.023, -6.018, -10.625], [-3.038, -2.709, -10.362], [-0.037, -2.768, -10.071], [-4.564, -3.727, -9.95], [-1.56, -3.785, -9.843], [-1.51, -5.679, -9.511], [-4.574, -5.626, -9.452], [-3.063, -1.446, -8.895], [0.007, -1.426, -8.762], [-3.051, -5.502, -8.114], [-0.005, -5.488, -8.085], [-4.56, -1.278, -7.43], [-1.519, -1.268, -7.418], [-4.561, -3.189, -7.116], [-1.521, -3.174, -7.092], [-3.038, -4.165, -6.807], [-0.006, -4.159, -6.777], [0.001, -0.911, -6.25], [-3.043, -0.927, -6.275], [-3.038, -4.63, -5.032], [-0.001, -4.638, -5.018], [0.0, -1.377, -4.484], [-3.038, -1.377, -4.484], [-4.557, -2.371, -4.196], [-1.519, -2.371, -4.196], [-4.557, -4.28, -3.866], [-1.519, -4.28, -3.866], [0.0, -0.043, -3.178], [-3.038, -0.043, -3.178], [-3.038, -4.115, -2.462], [0.0, -4.115, -2.462], [-3.038, -6.005, -1.775], [0.0, -6.005, -1.775], [-4.557, -1.787, -1.445], [-1.519, -1.787, -1.445], [-3.038, -2.78, -1.156], [0.0, -2.78, -1.156], [-4.557, -5.652, -0.616], [-1.519, -5.652, -0.616], [-3.038, -3.248, 0.616], [0.0, -3.248, 0.616], [-4.557, -6.119, 1.156], [-1.519, -6.119, 1.156], [-4.557, -0.985, 1.445], [-1.519, -0.985, 1.445], [-4.557, -2.894, 1.775], [-1.519, -2.894, 1.775], [-4.557, -4.785, 2.462], [-1.519, -4.785, 2.462], [-3.038, -2.729, 3.178], [0.0, -2.729, 3.178], [-3.038, -4.619, 3.866], [0.0, -4.619, 3.866], [-4.557, -0.401, 4.196], [-1.519, -0.401, 4.196], [-3.038, -1.394, 4.484], [0.0, -1.394, 4.484], [-4.556, -4.269, 5.03], [-1.518, -4.27, 5.024], [-3.037, -1.87, 6.257], [0.005, -1.88, 6.25], [-1.515, -4.75, 6.794], [-4.552, -4.737, 6.806], [0.008, -5.743, 7.078], [-3.036, -5.745, 7.077], [-1.513, -1.529, 7.403], [-4.554, -1.527, 7.41], [-1.522, -3.408, 8.091], [-4.548, -3.401, 8.118], [0.01, -1.383, 8.807], [-3.03, -1.343, 8.84], [-3.008, -3.232, 9.506], [0.001, -3.25, 9.539], [0.016, -5.151, 9.776], [-3.082, -5.15, 9.78], [-0.01, -0.043, 10.094], [-1.531, -6.108, 10.13], [-4.528, -2.919, 10.731], [-1.504, -2.997, 10.691], [-0.552, -0.824, 12.569], [-4.097, -3.387, 12.681], [-1.609, -3.233, 12.599], [-1.753, -5.916, 12.751], [0.296, -4.844, 13.888], [0.588, -2.168, 14.341], [-3.796, -5.873, 15.272], [-1.536, -3.189, 15.122], [-4.59, -2.903, 16.559], [-0.698, -5.985, 16.324], [-4.65, -5.265, 17.561], [-2.31, -2.265, 17.433], [-0.13, -1.488, 18.446], [-2.358, -4.645, 18.381], [0.636, -4.525, 19.776], [-3.096, -1.58, 19.81], [-5.368, -2.196, 20.75], [-1.57, -5.285, 20.711]]}}], "notes_on_the_results": {"notes": ["the valence edge is the highest level on the k-mesh, without spin–orbit coupling, so the gap and the hole barrier may be a little over this method's converged values"]}, "run_times": ["structure search with the learned potential PET-MAD (106 atoms): 358 s on 16 vCPUs (Intel Xeon).", "r²SCAN relaxation (106 atoms): 143 s on 16 vCPUs (Intel Xeon).", "r²SCAN single point (106 atoms): 310 s on 16 vCPUs (Intel Xeon)."]}